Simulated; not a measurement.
{"formula": "K3NaFeCl6", "space_group": "C2/m", "property": "electronic permittivity and Born charges", "method": {"name": "HSE06 perturbation theory, with the ions held, on the structure from r²SCAN+U+rVV10 (U = 2.5 eV on Fe), in its magnetic order", "program": "dft", "known_error": "In our tests of HSE06 on 15 magnetic insulators, beside four in which it gave no value or didn't finish, the electronic permittivity was typically 6% from the measured one, and no crystal's mean error was much over 10%, except in two compounds of Eu, whose values were 20 and 51% too high."}, "notes": ["The indices and the reflectance, at normal incidence, hold well below the gap and above the vibrations, and the polarisability is by Clausius and Mossotti's relation. A single permittivity is a mean over directions, and the single index and the reflectance follow from the mean electronic permittivity. The principal indices are listed lowest first, and the birefringence is their spread.", "Tensors have x along a and y in the plane of a and b, and a Born tensor is that of the atom at its site's listed position, with a row for each direction of the field. An element's sites are numbered in the structure's order.", "The structure's stability wasn't tested in HSE06.", "The remaining notes are on the crystal's structure and ground state.", "In our tests on five chlorides and bromides, the gap in r²SCAN with a U was up to 1.5 eV too narrow.", "r²SCAN+U+rVV10 can choose the wrong magnetic order, or give one to a crystal that really has none.", "With a U, an order of the d orbitals can distort a crystal far more than it really does."], "structure": {"cell": {"a": 8.601, "b": 12.633, "c": 6.71, "beta": 121.99}, "sites": [["K", "2a", 0, 0, 0], ["K", "4f", 0.25, 0.25, 0.5], ["Na", "2b", 0, 0.5, 0], ["Fe", "2d", 0, 0.5, 0.5], ["Cl", "4i", 0.2214, 0, 0.5359], ["Cl", "8j", 0.1387, 0.3608, 0.8123]], "relaxed_in": "r²SCAN+U+rVV10 (U = 2.5 eV on Fe)", "starting_structure": "a calculated one from the Materials Project"}, "values": {"electronic_permittivity": 2.39, "refractive_index": 1.55, "principal_refractive_indices": [1.545, 1.545, 1.552], "birefringence": 0.007, "reflectance_below_the_gap": 0.046, "electronic_polarisability_Å3_per_formula_unit": 23.4, "electronic_permittivity_tensor": [[2.39, 0, 0], [0, 2.39, 0], [0, 0, 2.41]], "born_charges_e": [{"site": "K1", "mean": 1.16, "tensor": [[1.26, 0, 0.27], [0, 0.91, 0], [0.27, 0, 1.31]]}, {"site": "K2", "mean": 1.16, "tensor": [[1.13, -0.28, -0.02], [-0.27, 1.36, -0.04], [-0.02, -0.03, 0.99]]}, {"site": "Na", "mean": 1.03, "tensor": [[1.0, 0, -0.24], [0, 0.85, 0], [-0.25, 0, 1.25]]}, {"site": "Fe", "mean": 2.01, "tensor": [[1.88, 0, -0.04], [0, 2.01, 0], [-0.04, 0, 2.13]]}, {"site": "Cl1", "mean": -1.08, "tensor": [[-1.3, 0, 0.01], [0, -0.97, 0], [0.03, 0, -0.98]]}, {"site": "Cl2", "mean": -1.09, "tensor": [[-0.95, 0.02, 0.01], [0.03, -1.14, 0.18], [0, 0.19, -1.18]]}]}, "measured": ["Measured on NaK3FeCl6 (rinneite): refractive index 1.589 (at 589 nm, single listed index).", "Measured on K3NaFeCl6 (phase not stated): refractive index 1.589.", "Measured on K3NaFeCl6 (rinneite, R-3c): refractive index 1.589 (at 589 nm).", "Measured on K3NaFeCl6 (rinneite, R-3c): size of the birefringence 0.001 (single crystal, at 589 nm)."], "ground_state": {"method": "r²SCAN+U+rVV10", "program": "dft", "energy_above_hull_meV_per_atom": 70, "magnetic_order": "antiferromagnetic"}, "notes_on_the_results": {"notes": ["The remaining notes are on the crystal's structure and ground state.", "The crystal's relaxation began in space group R-3m with 11 atoms in the primitive cell, and didn't keep that symmetry.", "The crystal lies 70 meV per atom above another structure of this formula, one from the Materials Project in space group C2/c."]}, "run_times": {"this_property": ["HSE06 single point (22 atoms, 9 k-points, spin-polarised): 4.9 min on 16 vCPUs (Intel Xeon).", "HSE06 DFPT permittivity and Born charges with their ground state (22 atoms, 9 k-points, further k-points of its own for the field's response, spin-polarised): 4.6 min on 32 vCPUs (Intel Xeon).", "Together these used 3.7 vCPU-hours."]}}